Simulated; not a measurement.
{"formula": "Ge2SeS", "space_group": "R3m", "property": "Bader charges", "method": {"name": "r²SCAN+rVV10, with Bader's analysis of the density", "program": "our DFT code", "known_error": "In our tests on over 100 crystals, our DFT code's and VASP's mean charges of an element differed by 0.01 e in the median, and by about 0.3 e at most, in perchlorates, where our DFT code's match a calculation with all the electrons."}, "notes": ["Sites are numbered by element in the order of the structure's list, and are given only where an element's atoms differ by 0.05 e or more.", "A Bader charge is not an oxidation state: in a salt it's usually smaller, and in an alloy it also counts how the atoms share the space.", "Our own script averages the atoms' charges, and gives any maximum of the density on a bond between two like atoms of a non-metal or metalloid to those atoms."], "caution": "The crystal's structure or ground state is in some doubt; see the notes after the results.", "structure": {"cell": {"a": 3.591, "c": 26.787}, "sites": [["Ge", "3a", 0, 0, 0], ["Ge", "3a", 0, 0, 0.164], ["Se", "3a", 0, 0, 0.5513], ["S", "3a", 0, 0, 0.3819]], "relaxed_in": "r²SCAN+rVV10", "starting_structure": "a calculated one from the Alexandria database"}, "values": {"mean_charges_e": {"Ge": 0.73, "Se": -0.64, "S": -0.81}, "charges_of_unlike_sites_e": {"Ge1": 0.8, "Ge2": 0.65}, "mean_basin_volumes_Å3": {"Ge": 22.2, "Se": 28.4, "S": 27.0}}, "ground_state": {"method": "r²SCAN+rVV10", "program": "our DFT code", "energy_above_hull_meV_per_atom": 96, "magnetic_order": "none"}, "notes_on_the_results": {"notes": ["The remaining notes are on the crystal's structure and ground state.", "Another structure of this formula, one from the Materials Project in space group Pmc2_1, lies 65 meV per atom below the crystal.", "In r²SCAN+rVV10, a gap as narrow as this crystal's is often half the real one, or less."]}, "run_times": {"this_property": ["Our DFT code, r²SCAN+rVV10 single point with Bader charges (4 atoms, 432 k-points): 10 s on 4 vCPUs (AMD EPYC)."]}}